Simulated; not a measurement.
{"property": "capture of carriers at a defect's level", "host": "wurtzite AlN", "formula": "AlN", "space_group": "P6_3mc", "defect": "Sc on a site of Al next to a vacancy of N", "symbol": "Sc_Al–v_N", "level": "(+2/+1)", "series": ["Capture at the levels of Sc_Al–v_N in wurtzite AlN", "Capture at the (+2/+1) level of Sc_Al in wurtzite AlN, alone and with a neighbouring defect", "Capture at the (+2/+1) level of v_N in wurtzite AlN, alone and with a neighbouring defect"], "method": "Every value is calculated by DFT, and not measured, in our plane-wave PAW DFT code. Each is under its method's name: the screened hybrid HSE06; DD-r²SCAN, which is r²SCAN with a share of 1/ε∞ = 0.236 of unscreened exact exchange; the middle-range hybrid HISS; or plain r²SCAN, whose gap is too narrow. The cell has 160 sites, on r²SCAN's lattice, with one mean-value k-point and smooth cutoffs centred on 480 eV (HSE06 and HISS) and 510 eV (DD-r²SCAN and r²SCAN). Each charge's start came from a search of many sites, shapes and spins in r²SCAN and HSE06, on an earlier build. HSE06 relaxed those starts. To find two states that a downhill path joins, one charge's structure is then given the other charge and relaxed. Each method relaxed both states at those spins, and followed each along the line through the minima, with closed shells kept unpolarised. Lower electronic states were searched for at both minima's structures, and not at the other points. The points take a looser SCF tolerance than the default, which moved a test's energy by under 0.2 meV. Where the carrier leaves its orbital on the defect, the difference of the two curves is extended as a straight line. Levels have Kumagai and Oba's correction (Phys. Rev. B 89, 195205), and count from that method's own band edges. The ions beyond the cell are added, as a second vibration that a point charge displaces, to the relaxation energies, Huang–Rhys factors, light, barriers and cross-sections. Cross-sections follow Alkauskas, Yan and Van de Walle (Phys. Rev. B 90, 075202), on each method's anharmonic curves. All take HSE06's electron–phonon coupling with the bands within 26 meV of the edge, uncorrected for the cell's charge, and a point charge's Sommerfeld factor at HSE06's harmonic mean mass. That analysis is by our own code. There is no spin–orbit coupling, dispersion term, vibrational entropy or narrowing of the gap by vibrations.", "lab_check": {"result": "This kind missed most of the marks that were set before it was compared with measurements. Only its levels passed. The figures are HSE06's, mostly for Si, Ge and GaN, and no gate oxide or silicon nitride was checked.", "levels": "Passed in HSE06 and DD-r²SCAN, and missed in the other two. 55 of 57 were found, and missed by 0.13 eV on average (10% of the gap), and by up to 0.67. DD-r²SCAN's missed by 0.13, HISS's by 0.18 and r²SCAN's by 0.28. Differences within a host missed by 0.14 eV, which is 90% of their mean size, though those over 0.2 eV had the right sign in 93% of pairs. The only three in oxides (Ga₂O₃ and ZnO) were all about 0.4 eV too shallow (34 to 71% of their depth). HSE06's gaps of GaN and AlN are 8% too narrow, and the other hybrids' 5 to 16% too wide. Oxides' gaps may be further off.", "relaxation_energies": "Missed. 20 were too large by 0.17 eV on average (53% of the measured mean), as an offset and not a factor, and the other hybrids' were larger still. In GaN about 0.07 eV of that comes from how the measured ones are defined. Changes within a host were good to 28%, and those over 0.1 eV had the right sign in 96% of pairs. Ten phonon energies were 37% too low, largely as they leave out the ions beyond the cell.", "light": "Missed. All 16 energies were too low, by 0.45 eV on average (17%; DD-r²SCAN's missed by 12% and HISS's by 11%) and by up to 1.3 in ZnO, though changes over 0.2 eV within a host all had the right sign. Ten widths in GaN were within 11% on average, but their order was unreliable.", "cross_sections": "Missed badly. 30 of 44 got a value. The 16 that release under three times their relaxation energy were off by a median factor of 10, and by up to 10⁵. The other 14 were off by a median factor of about 6,000, and by up to 10¹⁰ or more, nearly all too low, as were all 7 at attractive centres.", "barriers": "Missed. The cross-sections' own had a value for only 11, which missed by 0.02 eV on average, or as much as their size. Of the 16 classical barriers on the curves, 8 were under 0.1 eV, and the rest were 0.12 to 2.3 eV. So a high barrier or a small cross-section here doesn't show that the real capture is slow."}, "known_error": "A random sample, of 69 levels of 25 defects, was repeated in HSE06 in a cell about twice as large, at one k-point. In gaps over 2 eV the levels moved by 0.3% of the gap on average, the relaxation energies by 1.5% of their mean and the barriers by 5% of theirs. In narrower gaps those were 1.3%, 7% and 27%, the last mostly in a few cases. Cross-sections typically moved under twofold, but at worst by over 10⁵ (in Ge). By the later, fuller set of those repeats, about one in nine distances between the minima, and one in seven Huang–Rhys factors, moved by 10% or more. Searching 26 crossings in all coordinates changed their barriers by about 20% of their mean, and lowered 5 by over 0.1 eV. In a small cell, VASP's HSE06 repeated 172 sums of the two relaxation energies to 0.3% of their mean in the wider gaps, and to 0.5% in the narrower. In one more it ended in another electronic state, and was 55% higher. A barrier that rests on an extended curve is rough. Searching 61 defects again, with three times the random moves, found a lower state at 7 of their 183 stable charges (4%).", "definitions": "Q is the mass-weighted distance along the straight line from the higher charge's minimum (x = 0) to the lower's (x = 1). A charge's relaxation energy is its energy at the other's structure above its own minimum. Its phonon energy is from the cell's curvature along Q about that minimum, and its Huang–Rhys factor counts the phonons in its relaxation. A barrier on the curves is the least classical energy at which the two states meet, with the carrier at its band's edge. Tunnelling or a crossing off the line can make a real activation energy far lower, and a repulsive centre's field adds to it. Marcus's is (released − λ)²/4λ, for the mean relaxation energy λ, where the two are within twofold. A capture is inverted if it releases more than the final charge's relaxation energy. Light's energies are vertical ones, between the level and that band's edge. They're given where they lie in the gap and both charges keep the carrier on the defect, and don't show that it glows. A width is at half height, for a Gaussian. It takes one vibration along the line for all those in the cell, and so is narrower than they would give wherever soft and stiff ones both take part. A cross-section is for direct capture by many phonons alone, into one final structure, and is the coefficient over √(3kT/m), with the density-of-states mass. It leaves out capture through excited or hydrogen-like states, other vibrations, Auger capture and light, so a real one can be far larger. The carrier is taken to be in its band, though many oxides trap holes by themselves. A host's atom between the sites, with an empty site beside it, has sometimes just swung aside by about 1 Å, with its bonds whole. A small v is a vacancy.", "band_gap_eV": {"HSE06": 5.59, "DD-r²SCAN": 6.65, "HISS": 6.62, "r²SCAN": 4.91}, "level_above_valence_band_eV": {"HSE06": 1.02, "DD-r²SCAN": 1.6, "HISS": 1.54, "r²SCAN": 0.52}, "distance_between_the_minima_u½Å": {"HSE06": 3.1, "DD-r²SCAN": 3.16, "HISS": 3.15, "r²SCAN": 3.05}, "longest_move_of_an_atom_Å": {"HSE06": 0.5, "DD-r²SCAN": 0.51, "HISS": 0.5, "r²SCAN": 0.49}, "part_of_each_relaxation_energy_from_ions_beyond_the_cell_eV": 0.2, "states": [{"charge": 2, "net_spin_μB": 1, "structure_in_HSE06": "One Sc lies on a 4-fold site of Al, with 3 N at 2.01 to 2.06 Å. A 4-fold site of N is empty, 1.76 Å from the Sc.", "relaxation_energy_eV": {"HSE06": 1.06, "DD-r²SCAN": 1.13, "HISS": 1.19, "r²SCAN": 0.98}, "phonon_energy_meV": {"HSE06": 28, "DD-r²SCAN": 29, "HISS": 30, "r²SCAN": 27}, "Huang_Rhys_factor": {"HSE06": 33.0, "DD-r²SCAN": 34.0, "HISS": 35.0, "r²SCAN": 31.0}}, {"charge": 1, "net_spin_μB": 0, "structure_in_HSE06": "One Sc lies on a 4-fold site of Al, with 4 N at 2.01 to 2.88 Å. A 4-fold site of N is empty, 1.80 Å from the Sc.", "relaxation_energy_eV": {"HSE06": 1.2, "DD-r²SCAN": 1.22, "HISS": 1.26, "r²SCAN": 1.16}, "phonon_energy_meV": {"HSE06": 35, "DD-r²SCAN": 36, "HISS": 36, "r²SCAN": 35}, "Huang_Rhys_factor": {"HSE06": 30.0, "DD-r²SCAN": 30.0, "HISS": 31.0, "r²SCAN": 29.0}}], "electron_capture": {"reaction": "Sc_Al–v_N(+2) + e⁻ → Sc_Al–v_N(+1)", "centre": "attractive", "energy_released_eV": {"HSE06": 4.58, "DD-r²SCAN": 5.04, "HISS": 5.08, "r²SCAN": 4.38}, "barrier_on_the_curves_eV": {"HSE06": "over 2.5", "DD-r²SCAN": "over 2.5", "HISS": "over 2.5", "r²SCAN": "over 2.5"}, "Marcus's_barrier_eV": {"HSE06": "over 2.5", "DD-r²SCAN": "over 2.5", "HISS": "over 2.5", "r²SCAN": "over 2.5"}, "emitted_light_eV": {"HSE06": 3.38, "DD-r²SCAN": 3.82, "HISS": 3.82, "r²SCAN": 3.22}, "its_width_at_0_K_eV": {"HSE06": 0.5, "DD-r²SCAN": 0.5, "HISS": 0.5, "r²SCAN": 0.5}, "absorbed_light_that_frees_the_carrier_eV": {"DD-r²SCAN": 6.17, "HISS": 6.27}, "doubts_on_the_cross_section": "In HSE06 the capture releases over three times its relaxation energy, where one vibration gives far too little, and other routes usually take over. An attractive centre often captures much faster through its hydrogen-like states.", "direct_multiphonon_cross_section_at_300_K_cm²": {"HSE06": "under 1e-24", "DD-r²SCAN": "under 1e-24", "HISS": "under 1e-24", "r²SCAN": "under 1e-24"}, "in_HSE06": {"coupling_eV_per_u½Å": 0.056, "coupling_taken_at": "Sc_Al–v_N(+1)", "Sommerfeld_factor_at_300_K": 22.0}}, "hole_capture": {"reaction": "Sc_Al–v_N(+1) + h⁺ → Sc_Al–v_N(+2)", "centre": "repulsive", "energy_released_eV": {"HSE06": 1.02, "DD-r²SCAN": 1.6, "HISS": 1.54, "r²SCAN": 0.52}, "barrier_on_the_curves_eV": {"HSE06": 0.0, "DD-r²SCAN": 0.07, "HISS": 0.03, "r²SCAN": 0.07}, "Marcus's_barrier_eV": {"HSE06": 0.0, "DD-r²SCAN": 0.04, "HISS": 0.02, "r²SCAN": 0.07}, "emitted_light_eV": {"DD-r²SCAN": 0.48, "HISS": 0.35}, "absorbed_light_that_frees_the_carrier_eV": {"HSE06": 2.22, "DD-r²SCAN": 2.83, "HISS": 2.8, "r²SCAN": 1.68}, "direct_multiphonon_cross_section_at_300_K_cm²": {"HSE06": 3.6e-18, "DD-r²SCAN": 7.7e-19, "HISS": 1.6e-18, "r²SCAN": 3.5e-19}, "its_range_among_the_hybrids_in_decades": 0.7, "in_HSE06": {"coupling_eV_per_u½Å": 0.011, "coupling_taken_at": "Sc_Al–v_N(+2)", "Sommerfeld_factor_at_300_K": 0.0011, "coefficient_at_300_K_cm³_per_s": 3.4e-11, "cross_section_cm²": {"150 K": 5.2e-19, "450 K": 8e-18}, "its_activation_energy_near_300_K_eV": 0.06}}, "agreement_between_methods": {"the_level_lies": {"in the gap's lower half": "HSE06, DD-r²SCAN, HISS and r²SCAN"}, "the_lower_barrier_on_the_curves_is": {"the hole's": "HSE06, DD-r²SCAN, HISS and r²SCAN"}, "the_electron's_capture_is": {"inverted": "HSE06, DD-r²SCAN, HISS and r²SCAN"}, "the_hole's_capture_is": {"not inverted": "HSE06 and r²SCAN", "inverted": "DD-r²SCAN and HISS"}, "range_of_λ_among_the_hybrids_as_percent_of_its_mean": 8}, "atoms_in_HSE06": {"orbital_that_takes_the_carrier": "By Löwdin's projections at x = 0.4 and one k-point, which can make like atoms differ, it has 19% on Al1 (mostly p), 19% on Al2 (mostly p), 17% on Sc1 (mostly d) and 9% on Al3 (mostly p), and 3% on the half of the atoms that is furthest from the defect.", "bonds_and_near_distances_that_change_most_Å_from_+2_to_+1": ["Al3–N8 2.311 → 2.928", "Al3–Al2 3.756 → 3.185", "Al3–Al1 3.753 → 3.184", "Al3–Sc1 3.437 → 3.077", "Al4–N8 2.016 → 1.923", "Al2–N6 1.843 → 1.884", "Al1–N5 1.844 → 1.884", "Al3–N4 1.836 → 1.876", "N7–Al2 1.839 → 1.877"], "shortest_distances_between_a_vacancy's_neighbours_Å": ["Al–Sc 3.24 → 3.13 (3.11 in the perfect crystal)", "Al–Sc 3.25 → 3.13 (3.11 in the perfect crystal)", "Al–Sc 3.44 → 3.08 (3.07 in the perfect crystal)", "Al–Al 3.46 → 3.18 (3.11 in the perfect crystal)", "Al–Al 3.75 → 3.18 (3.07 in the perfect crystal)", "Al–Al 3.76 → 3.18 (3.07 in the perfect crystal)"], "columns": "atom | place at x = 0, in Å from the defect's middle | move to x = 1, in Å | moments at x = 0 and 1, in μB", "nearest_atoms": ["Sc1 | 0.00 -0.85 0.23 | 0.00 -0.03 0.02 | 0.23 0.00", "N1 | 1.64 -1.89 -0.27 | 0.01 -0.01 0.00 | 0.00 0.00", "N2 | -1.64 -1.89 -0.27 | -0.01 -0.01 0.00 | 0.00 0.00", "N3 | 0.00 -0.92 2.29 | 0.00 -0.01 0.02 | 0.00 0.00", "Al1 | 1.73 1.89 0.43 | -0.14 -0.07 -0.07 | 0.17 0.00", "Al2 | -1.73 1.89 0.43 | 0.14 -0.07 -0.08 | 0.17 0.00", "Al3 | 0.00 0.88 -2.74 | 0.00 0.04 0.49 | 0.06 0.00", "N4 | 0.00 -0.96 -2.66 | 0.00 0.03 0.04 | 0.01 0.00", "N5 | 1.55 1.75 2.26 | -0.01 0.00 -0.02 | 0.04 0.00", "N6 | -1.55 1.75 2.26 | 0.01 -0.01 -0.02 | 0.04 0.00", "N7 | -3.09 0.84 -0.24 | 0.01 0.00 0.00 | 0.02 0.00", "N8 | 0.00 0.85 -5.05 | 0.00 0.00 -0.12 | 0.00 0.00", "Al4 | 0.00 0.85 -7.07 | 0.00 0.00 -0.03 | 0.00 0.00"]}, "curves_in_HSE06": {"columns": "x | Q in u½Å | the cell's energy in eV above its own minimum, of Sc_Al–v_N(+2) | of Sc_Al–v_N(+1). Brackets mark a point that the curve leaves out, as one charge's electrons are changing their state there or before it, and a dash one that wasn't obtained.", "points": ["-1.15 | -3.57 | 2.705 | 5.309", "-0.95 | -2.95 | 1.492 | 3.865", "-0.72 | -2.24 | 0.692 | 2.775", "-0.41 | -1.29 | 0.183 | 1.839", "0.00 | 0.00 | 0.000 | 0.999", "0.20 | 0.62 | 0.033 | 0.684", "0.40 | 1.24 | 0.130 | 0.414", "0.60 | 1.86 | 0.293 | 0.199", "0.80 | 2.48 | 0.533 | 0.054", "1.00 | 3.10 | 0.861 | 0.000", "1.33 | 4.13 | (1.615) | 0.176", "1.60 | 4.96 | (2.286) | 0.629", "1.86 | 5.79 | – | 1.426", "2.13 | 6.61 | – | 2.628"]}, "host_crystal": {"primitive_cell_Å": ["3.1071 0.0000 0.0000", "-1.5536 2.6908 0.0000", "0.0000 0.0000 4.9789"], "supercell_matrix": [[-4, 0, 0], [1, -2, 2], [2, 5, 0]], "nearest_image_Å": 12.4, "means_over_directions_in_r²SCAN": {"optical_permittivity": 4.24, "static_permittivity": 8.23, "mean_longitudinal_optical_phonon_meV": 113}, "masses_of_one_band_and_valley_in_HSE06": {"electron": {"density_of_states": 0.3, "harmonic_mean": 0.3}, "hole": {"density_of_states": 1.6, "harmonic_mean": 0.64}}}, "run_times": ["HSE06 relaxation and search for lower electronic states in our DFT code, 3 runs (159 atoms): 15 to 27 s each on one H100.", "HSE06 in our DFT code: both charges' relaxations, the points of both curves, and the searches for lower electronic states (159 atoms): 112 s on one H100.", "HSE06 relaxation of the perfect supercell, and band edges in the primitive cell, in our DFT code (160 atoms): 16 s on one H200.", "HSE06 electron–phonon couplings with the band edges in our DFT code (159 atoms): 75 s on one H100.", "DD-r²SCAN in our DFT code: both charges' relaxations, the points of both curves, and the searches for lower electronic states (159 atoms): 222 s on one H100.", "DD-r²SCAN relaxation of the perfect supercell, and band edges in the primitive cell, in our DFT code (160 atoms): 17 s on one H200.", "HISS in our DFT code: both charges' relaxations, the points of both curves, and the searches for lower electronic states (159 atoms): 238 s on one H100.", "HISS relaxation of the perfect supercell, and band edges in the primitive cell, in our DFT code (160 atoms): 34 s on one H200.", "r²SCAN in our DFT code: both charges' relaxations, the points of both curves, and the searches for lower electronic states (159 atoms): 534 s on 32 vCPUs (AMD EPYC 9755).", "r²SCAN relaxation of the perfect supercell, and band edges in the primitive cell, in our DFT code (160 atoms): 12 s on one H200."]}